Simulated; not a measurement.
{"material": "ZnTe/AlAs₀.₂₅Sb₀.₇₅ on GaSb(110)", "family": "junctions between semiconductors of different families", "design": {"substrate": "GaSb", "face": "110", "first": "ZnTe", "second": "AlAs0.25Sb0.75"}, "junction": "ZnTe/AlAs₀.₂₅Sb₀.₇₅ on GaSb(110)", "substrate": "GaSb", "face": "110", "method": "VASP. Each layer is strained to the substrate's lattice and relaxed in r²SCAN+rVV10. Its band edges are HSE06's, plus the shift that spin–orbit coupling gives the valence edge in r²SCAN. A superlattice of the two, relaxed in r²SCAN, lines them up. An alloy's conduction edge is the centre of its lowest unfolded valley. Its valence edge comes from the centre of its cell's three top levels, split again by the standard three-band formula, with its parents' calculated splitting under this strain and the cell's own strength of spin–orbit coupling.", "check_against_measurements": {"summary": "Against 14 measured junctions between families, the barrier for holes missed by 0.38 eV on average and by up to 0.75. Ten have germanium or its tin alloy as one side, six of them from one laboratory, and all ten steps came out too large in size. Only two join a III–V to a II–VI, and both came out about 0.2 eV too small. The other two, with silicon and copper chloride, came out 0.6 eV too small, and silicon-rich layers were left out of these rules after that was seen. Ten were measured on (001), where the offset depends on the interface's make-up, and all were calculated on (110). Barriers for electrons missed by 0.34 on average, their changes were no better than predicting none, and the gaps weren't scored.", "properties": {"barrier for holes": {"bar": "missed, with values 0.38 eV off on average against a bar of 0.34, though its error in a change is 0.17 where predicting no change has 0.49", "least_change_taken_as_resolved": "0.65 eV"}}, "failed": {"barrier for electrons": "an error in a change of 0.34 eV, against a bar of 0.17 and 0.33 for predicting no change"}}, "limits": "The atoms are at rest and the interfaces abrupt. Each layer is taken as coherent and uniform, whether or not it could be grown so. This method's gaps are mostly too small, by up to about 0.3 eV in cubic III–V compounds, 0.5 in cubic II–VI ones and 0.9 in ZnO, so it can close a narrow gap that is really open. Real interfaces between families mix and dope each other, which is left out. Against the centre of the top levels in cells of 256 atoms, in r²SCAN without spin–orbit coupling, an alloy's valence edge was mostly within 0.04 eV, but up to 0.12 too low in alloys of very unlike anions, whose highest, partly localised level lay up to 0.18 above it. The small cell also mixes the valleys, so the conduction edge can lie 0.3 eV above the cell's lowest level, and is then uncertain by about 0.1.", "definition": "A barrier is the step in energy that a carrier meets in passing from the first layer into the second, as the mean of the superlattice's two interfaces. For electrons it is the second layer's conduction edge less the first's, and for holes the first layer's valence edge less the second's.", "barriers_eV": {"HSE06": {"electrons": -0.174, "holes": -0.44}, "HSE06 with spin–orbit coupling": {"electrons": -0.174, "holes": -0.317}}, "alignment_as_calculated": "of type I, with both carriers in the second layer, though its smaller barrier is near enough to zero for the method's error to change the type", "first_layer": {"material": "ZnTe", "cell": "four atoms", "unstrained_a_by_Vegards_law_A": 6.087, "mean_strain_in_plane_percent": 0.36, "strain_along_growth_axis_percent": -0.27, "mean_tensile_stress_in_plane_GPa": 0.4, "mean_bond_lengths_A": {"Zn–Te": 2.64}, "band_gap_eV": {"HSE06": 2.219, "HSE06 with spin–orbit coupling": 1.953}, "HSE06_valleys_above_conduction_edge_eV": {"Γ": [0.0], "L": [0.4, 0.4, 0.45, 0.45], "Δ": [0.72, 0.72, 0.74], "X": [0.8, 0.8, 0.8]}, "r2SCAN_splitting_of_top_two_valence_bands_eV": 0.023, "structure_before_relaxing": {"cell_A": [[4.32, 0.0, 0.0], [0.0, 6.109, 0.0], [0.0, 0.0, 4.295]], "symbols": ["Zn", "Te", "Zn", "Te"], "positions_A": [[0.0, 0.0, 1.074], [0.0, 1.527, 3.221], [2.16, 3.054, 3.221], [2.16, 4.582, 1.074]]}, "structure_after_relaxing": {"cell_A": [[4.32, 0.0, 0.0], [0.0, 6.109, 0.0], [0.0, 0.0, 4.293]], "symbols": ["Zn", "Te", "Zn", "Te"], "positions_A": [[0.0, -0.002, 1.073], [-0.0, 1.529, 3.219], [2.16, 3.053, 3.219], [2.16, 4.583, 1.073]]}}, "second_layer": {"material": "AlAs0.25Sb0.75", "cell": "one special quasirandom structure of 32 atoms", "unstrained_a_by_Vegards_law_A": 6.04, "mean_strain_in_plane_percent": 1.14, "strain_along_growth_axis_percent": -0.68, "mean_tensile_stress_in_plane_GPa": 1.4, "mean_bond_lengths_A": {"Al–As": 2.517, "Al–Sb": 2.67}, "band_gap_eV": {"HSE06": 1.606, "HSE06 with spin–orbit coupling": 1.462}, "HSE06_valleys_above_conduction_edge_eV": {"X": [0.05, 0.02, 0.0], "Δ": [0.07, 0.05, 0.05], "L": [0.15, 0.16, 0.32, 0.32], "Γ": [0.32]}, "splitting_of_top_two_valence_bands_from_its_parents_under_this_strain_eV": 0.096, "small_cells_own_highest_level_above_the_valence_edge_eV": 0.04, "structure_before_relaxing": {"cell_A": [[8.639, 0.0, 0.0], [0.0, 12.218, 0.0], [0.0, 0.0, 8.484]], "symbols": ["Al", "As", "Al", "As", "Al", "Sb", "Al", "Sb", "Al", "Sb", "Al", "As", "Al", "Sb", "Al", "As", "Al", "Sb", "Al", "Sb", "Al", "Sb", "Al", "Sb", "Al", "Sb", "Al", "Sb", "Al", "Sb", "Al", "Sb"], "positions_A": [[0.0, 0.0, 1.06], [0.0, 1.527, 3.181], [2.16, 3.054, 3.181], [2.16, 4.582, 1.06], [0.0, 0.0, 5.302], [0.0, 1.527, 7.423], [2.16, 3.054, 7.423], [2.16, 4.582, 5.302], [0.0, 6.109, 1.06], [0.0, 7.636, 3.181], [2.16, 9.164, 3.181], [2.16, 10.691, 1.06], [0.0, 6.109, 5.302], [0.0, 7.636, 7.423], [2.16, 9.164, 7.423], [2.16, 10.691, 5.302], [4.32, 0.0, 1.06], [4.32, 1.527, 3.181], [6.48, 3.054, 3.181], [6.48, 4.582, 1.06], [4.32, 0.0, 5.302], [4.32, 1.527, 7.423], [6.48, 3.054, 7.423], [6.48, 4.582, 5.302], [4.32, 6.109, 1.06], [4.32, 7.636, 3.181], [6.48, 9.164, 3.181], [6.48, 10.691, 1.06], [4.32, 6.109, 5.302], [4.32, 7.636, 7.423], [6.48, 9.164, 7.423], [6.48, 10.691, 5.302]]}, "structure_after_relaxing": {"cell_A": [[8.639, 0.0, 0.0], [0.0, 12.218, 0.0], [0.0, 0.0, 8.483]], "symbols": ["Al", "As", "Al", "As", "Al", "Sb", "Al", "Sb", "Al", "Sb", "Al", "As", "Al", "Sb", "Al", "As", "Al", "Sb", "Al", "Sb", "Al", "Sb", "Al", "Sb", "Al", "Sb", "Al", "Sb", "Al", "Sb", "Al", "Sb"], "positions_A": [[0.11, -0.002, 1.156], [0.068, 1.5, 3.16], [2.068, 3.036, 3.085], [2.14, 4.557, 1.089], [0.124, 0.021, 5.199], [0.055, 1.504, 7.435], [2.153, 3.132, 7.532], [2.144, 4.556, 5.285], [0.12, 6.036, 1.063], [0.057, 7.675, 3.159], [2.156, 9.332, 3.18], [2.136, 10.725, 1.077], [0.019, 6.129, 5.303], [0.056, 7.675, 7.448], [2.14, 9.351, 7.422], [2.136, 10.728, 5.283], [4.206, -0.094, 1.067], [4.279, 1.514, 3.165], [6.598, 2.903, 3.172], [6.495, 4.563, 1.081], [4.192, -0.068, 5.294], [4.262, 1.506, 7.439], [6.482, 2.99, 7.426], [6.498, 4.556, 5.277], [4.196, 6.015, 1.079], [4.258, 7.675, 3.159], [6.478, 9.131, 3.164], [6.498, 10.739, 1.076], [4.301, 6.104, 5.287], [4.26, 7.673, 7.446], [6.492, 9.156, 7.44], [6.496, 10.734, 5.285]]}}, "superlattice_before_relaxing": {"cell_A": [[8.639, 0.0, 0.0], [0.0, 12.218, 0.0], [0.0, 0.0, 34.137]], "symbols": ["Zn", "Te", "Zn", "Te", "Zn", "Te", "Zn", "Te", "Zn", "Te", "Zn", "Te", "Zn", "Te", "Zn", "Te", "Zn", "Te", "Zn", "Te", "Zn", "Te", "Zn", "Te", "Zn", "Te", "Zn", "Te", "Zn", "Te", "Zn", "Te", "Zn", "Te", "Zn", "Te", "Zn", "Te", "Zn", "Te", "Zn", "Te", "Zn", "Te", "Zn", "Te", "Zn", "Te", "Zn", "Te", "Zn", "Te", "Zn", "Te", "Zn", "Te", "Zn", "Te", "Zn", "Te", "Zn", "Te", "Zn", "Te", "Al", "As", "Al", "As", "Al", "Sb", "Al", "Sb", "Al", "Sb", "Al", "As", "Al", "Sb", "Al", "As", "Al", "Sb", "Al", "Sb", "Al", "Sb", "Al", "Sb", "Al", "Sb", "Al", "Sb", "Al", "Sb", "Al", "Sb", "Al", "As", "Al", "As", "Al", "Sb", "Al", "Sb", "Al", "Sb", "Al", "As", "Al", "Sb", "Al", "As", "Al", "Sb", "Al", "Sb", "Al", "Sb", "Al", "Sb", "Al", "Sb", "Al", "Sb", "Al", "Sb", "Al", "Sb"], "positions_A": [[0.0, 12.216, 1.073], [0.0, 1.529, 3.219], [2.16, 3.053, 3.219], [2.16, 4.583, 1.073], [0.0, 12.216, 5.366], [0.0, 1.529, 7.512], [2.16, 3.053, 7.512], [2.16, 4.583, 5.366], [0.0, 12.216, 9.658], [0.0, 1.529, 11.804], [2.16, 3.053, 11.804], [2.16, 4.583, 9.658], [0.0, 12.216, 13.951], [0.0, 1.529, 16.097], [2.16, 3.053, 16.097], [2.16, 4.583, 13.951], [0.0, 6.107, 1.073], [0.0, 7.638, 3.219], [2.16, 9.162, 3.219], [2.16, 10.692, 1.073], [0.0, 6.107, 5.366], [0.0, 7.638, 7.512], [2.16, 9.162, 7.512], [2.16, 10.692, 5.366], [0.0, 6.107, 9.658], [0.0, 7.638, 11.804], [2.16, 9.162, 11.804], [2.16, 10.692, 9.658], [0.0, 6.107, 13.951], [0.0, 7.638, 16.097], [2.16, 9.162, 16.097], [2.16, 10.692, 13.951], [4.32, 12.216, 1.073], [4.32, 1.529, 3.219], [6.48, 3.053, 3.219], [6.48, 4.583, 1.073], [4.32, 12.216, 5.366], [4.32, 1.529, 7.512], [6.48, 3.053, 7.512], [6.48, 4.583, 5.366], [4.32, 12.216, 9.658], [4.32, 1.529, 11.804], [6.48, 3.053, 11.804], [6.48, 4.583, 9.658], [4.32, 12.216, 13.951], [4.32, 1.529, 16.097], [6.48, 3.053, 16.097], [6.48, 4.583, 13.951], [4.32, 6.107, 1.073], [4.32, 7.638, 3.219], [6.48, 9.162, 3.219], [6.48, 10.692, 1.073], [4.32, 6.107, 5.366], [4.32, 7.638, 7.512], [6.48, 9.162, 7.512], [6.48, 10.692, 5.366], [4.32, 6.107, 9.658], [4.32, 7.638, 11.804], [6.48, 9.162, 11.804], [6.48, 10.692, 9.658], [4.32, 6.107, 13.951], [4.32, 7.638, 16.097], [6.48, 9.162, 16.097], [6.48, 10.692, 13.951], [0.11, 12.216, 18.326], [0.068, 1.5, 20.33], [2.068, 3.036, 20.255], [2.14, 4.557, 18.259], [0.124, 0.021, 22.369], [0.055, 1.504, 24.605], [2.153, 3.132, 24.703], [2.144, 4.556, 22.455], [0.12, 6.036, 18.233], [0.057, 7.675, 20.329], [2.156, 9.332, 20.35], [2.136, 10.725, 18.247], [0.019, 6.129, 22.473], [0.056, 7.675, 24.618], [2.14, 9.351, 24.593], [2.136, 10.728, 22.453], [4.206, 12.124, 18.237], [4.279, 1.514, 20.335], [6.598, 2.903, 20.342], [6.495, 4.563, 18.251], [4.192, 12.15, 22.464], [4.262, 1.506, 24.609], [6.482, 2.99, 24.597], [6.498, 4.556, 22.448], [4.196, 6.015, 18.249], [4.258, 7.675, 20.329], [6.478, 9.131, 20.334], [6.498, 10.739, 18.246], [4.301, 6.104, 22.457], [4.26, 7.673, 24.616], [6.492, 9.156, 24.61], [6.496, 10.734, 22.455], [0.11, 12.216, 26.81], [0.068, 1.5, 28.814], [2.068, 3.036, 28.738], [2.14, 4.557, 26.743], [0.124, 0.021, 30.852], [0.055, 1.504, 33.089], [2.153, 3.132, 33.186], [2.144, 4.556, 30.939], [0.12, 6.036, 26.716], [0.057, 7.675, 28.812], [2.156, 9.332, 28.834], [2.136, 10.725, 26.731], [0.019, 6.129, 30.956], [0.056, 7.675, 33.101], [2.14, 9.351, 33.076], [2.136, 10.728, 30.937], [4.206, 12.124, 26.721], [4.279, 1.514, 28.818], [6.598, 2.903, 28.825], [6.495, 4.563, 26.735], [4.192, 12.15, 30.948], [4.262, 1.506, 33.093], [6.482, 2.99, 33.08], [6.498, 4.556, 30.931], [4.196, 6.015, 26.733], [4.258, 7.675, 28.813], [6.478, 9.131, 28.817], [6.498, 10.739, 26.73], [4.301, 6.104, 30.94], [4.26, 7.673, 33.099], [6.492, 9.156, 33.093], [6.496, 10.734, 30.938]]}, "superlattice_after_relaxing": {"cell_A": [[8.639, 0.0, 0.0], [0.0, 12.218, 0.0], [0.0, 0.0, 34.137]], "symbols": ["Zn", "Te", "Zn", "Te", "Zn", "Te", "Zn", "Te", "Zn", "Te", "Zn", "Te", "Zn", "Te", "Zn", "Te", "Zn", "Te", "Zn", "Te", "Zn", "Te", "Zn", "Te", "Zn", "Te", "Zn", "Te", "Zn", "Te", "Zn", "Te", "Zn", "Te", "Zn", "Te", "Zn", "Te", "Zn", "Te", "Zn", "Te", "Zn", "Te", "Zn", "Te", "Zn", "Te", "Zn", "Te", "Zn", "Te", "Zn", "Te", "Zn", "Te", "Zn", "Te", "Zn", "Te", "Zn", "Te", "Zn", "Te", "Al", "As", "Al", "As", "Al", "Sb", "Al", "Sb", "Al", "Sb", "Al", "As", "Al", "Sb", "Al", "As", "Al", "Sb", "Al", "Sb", "Al", "Sb", "Al", "Sb", "Al", "Sb", "Al", "Sb", "Al", "Sb", "Al", "Sb", "Al", "As", "Al", "As", "Al", "Sb", "Al", "Sb", "Al", "Sb", "Al", "As", "Al", "Sb", "Al", "As", "Al", "Sb", "Al", "Sb", "Al", "Sb", "Al", "Sb", "Al", "Sb", "Al", "Sb", "Al", "Sb", "Al", "Sb"], "positions_A": [[0.004, 12.216, 1.01], [-0.001, 1.465, 3.224], [2.159, 2.981, 3.244], [2.161, 4.569, 1.111], [0.004, 12.16, 5.38], [0.003, 1.465, 7.54], [2.16, 2.99, 7.54], [2.16, 4.52, 5.39], [0.006, 12.157, 9.696], [-0.003, 1.461, 11.857], [2.159, 2.982, 11.85], [2.159, 4.516, 9.697], [0.01, 12.132, 14.005], [0.042, 1.508, 16.139], [2.158, 3.149, 16.265], [2.162, 4.519, 13.992], [0.009, 6.147, 1.029], [0.0, 7.569, 3.258], [2.16, 9.082, 3.207], [2.166, 10.657, 1.05], [0.002, 6.042, 5.402], [0.003, 7.58, 7.543], [2.16, 9.108, 7.531], [2.16, 10.63, 5.362], [0.005, 6.045, 9.688], [-0.003, 7.582, 11.83], [2.159, 9.099, 11.86], [2.16, 10.627, 9.697], [0.013, 6.038, 13.962], [0.044, 7.605, 16.102], [2.15, 9.266, 16.349], [2.161, 10.608, 14.034], [4.325, 12.222, 1.056], [4.322, 1.471, 3.254], [6.481, 2.992, 3.222], [6.474, 4.575, 1.081], [4.318, 12.156, 5.394], [4.318, 1.467, 7.542], [6.48, 2.987, 7.53], [6.481, 4.521, 5.378], [4.316, 12.154, 9.688], [4.322, 1.467, 11.832], [6.481, 2.997, 11.822], [6.481, 4.526, 9.674], [4.305, 12.14, 13.966], [4.275, 1.506, 16.089], [6.479, 3.03, 16.168], [6.477, 4.524, 13.972], [4.305, 6.163, 1.0], [4.32, 7.568, 3.245], [6.48, 9.08, 3.262], [6.481, 10.661, 1.134], [4.319, 6.042, 5.393], [4.318, 7.578, 7.54], [6.48, 9.1, 7.534], [6.481, 10.637, 5.389], [4.315, 6.044, 9.69], [4.322, 7.584, 11.835], [6.48, 9.11, 11.816], [6.481, 10.639, 9.674], [4.307, 6.05, 13.977], [4.273, 7.597, 16.141], [6.485, 9.131, 16.183], [6.474, 10.616, 13.975], [0.099, 12.231, 18.358], [0.066, 1.556, 20.318], [2.066, 3.094, 20.239], [2.135, 4.585, 18.241], [0.12, 0.072, 22.353], [0.051, 1.566, 24.576], [2.154, 3.187, 24.674], [2.144, 4.615, 22.434], [0.109, 6.03, 18.252], [0.056, 7.742, 20.289], [2.156, 9.402, 20.372], [2.134, 10.778, 18.294], [0.017, 6.188, 22.435], [0.055, 7.73, 24.586], [2.143, 9.401, 24.575], [2.136, 10.789, 22.461], [4.212, 12.141, 18.239], [4.281, 1.573, 20.3], [6.6, 2.958, 20.331], [6.496, 4.579, 18.233], [4.194, 12.206, 22.434], [4.265, 1.565, 24.579], [6.481, 3.053, 24.58], [6.498, 4.612, 22.431], [4.201, 5.992, 18.29], [4.257, 7.74, 20.296], [6.476, 9.201, 20.3], [6.498, 10.765, 18.184], [4.303, 6.162, 22.422], [4.264, 7.726, 24.583], [6.492, 9.212, 24.59], [6.494, 10.785, 22.435], [0.108, 12.271, 26.77], [0.071, 1.562, 28.763], [2.066, 3.102, 28.702], [2.14, 4.617, 26.707], [0.113, 0.092, 30.798], [0.014, 1.52, 33.048], [2.16, 3.054, 33.05], [2.141, 4.616, 30.906], [0.119, 6.093, 26.687], [0.063, 7.726, 28.789], [2.157, 9.391, 28.778], [2.137, 10.786, 26.692], [0.01, 6.191, 30.947], [0.021, 7.718, 33.098], [2.149, 9.286, 32.863], [2.136, 10.803, 30.858], [4.207, 12.184, 26.693], [4.276, 1.576, 28.791], [6.6, 2.953, 28.799], [6.494, 4.622, 26.718], [4.203, 12.216, 30.925], [4.308, 1.52, 33.102], [6.481, 3.039, 33.026], [6.501, 4.616, 30.9], [4.195, 6.072, 26.698], [4.254, 7.727, 28.779], [6.479, 9.175, 28.799], [6.496, 10.792, 26.714], [4.311, 6.153, 30.906], [4.298, 7.718, 33.049], [6.488, 9.215, 33.027], [6.499, 10.808, 30.902]]}, "run_times": ["r²SCAN+rVV10 relaxation of a strained layer in VASP, 2 runs (4 to 32 atoms): 107 to 1,502 s each on 16 vCPUs (AMD EPYC).", "r²SCAN and HSE06 levels of a strained layer in VASP, 2 runs (4 to 32 atoms): 111 to 814 s each on 16 vCPUs (AMD EPYC, Intel Xeon).", "r²SCAN levels of a strained layer, without and with spin–orbit coupling, in VASP, 2 runs (4 to 32 atoms): 85 to 367 s each on 16 vCPUs (AMD EPYC, Intel Xeon).", "r²SCAN relaxation of the superlattice in VASP (128 atoms): 2,031 s on 60 vCPUs (AMD EPYC)."]}